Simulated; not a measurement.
{"formula": "Ni2Te3O8", "space_group": "C2/c", "property": "relaxed structure and formation energy", "method": {"name": "r²SCAN+U (U = 2.4 eV on Ni)", "program": "our DFT code", "known_error": "On oxides and halides with a U in our tests, it missed measured formation enthalpies by 0.03 eV per atom and volumes by 1% on average. Its competing phases and elements may have used any of our builds. Put on one zero, their energies agreed within 0.13 meV per atom in nine of ten, but about one magnetic run in fifty ended in another state."}, "notes": ["A learned potential took the relaxation's first steps, and DFT finished it. No distortion of lower symmetry was looked for, except any that an order of spins or orbitals brings, so the crystal may be unstable against one.", "The values with spin–orbit coupling rest on a further run, with no atom moved and the spins started along c. All the others leave it out. In our tests on six compounds, our DFT code and VASP differed by 0.01 eV per atom on average in the coupling's effect on the formation energy.", "The hull is built from a list of measured and predicted phases of these elements, in the same method. Most of those were relaxed by a learned potential and then loosely by DFT, which in a few left the potential's cell as it was.", "The energies of the metals with a U, and of O₂, F₂ and Cl₂, each have a shift that is fitted to measured formation enthalpies.", "A label such as Te1 counts that element's sites, in the structure's order.", "The formation energy is relative to Ni's fitted energy, trigonal Te and O₂'s fitted energy.", "Our list of phases has no other structure of this formula, so none was compared.", "Its gap is called direct or indirect in the zone of the magnetic cell, which is twice as large as the crystal's primitive cell and folds its bands.", "In our tests on oxides of divalent Mn or Ni, the gap in r²SCAN with a U was mostly too narrow, by up to 1.8 eV.", "r²SCAN+U can choose the wrong magnetic order, or give one to a crystal that really has none."], "values": {"formation_energy_eV_per_atom": -1.226, "energy_above_hull_meV_per_atom": 0, "band_gap_eV": 3.49, "gap_is_direct": false, "least_direct_gap_eV": 3.54, "density_g_per_cm3": 5.64, "volume_Å3_per_atom": 14.23, "magnetic_order": "antiferromagnetic", "kind_of_order_is_decided_in_this_method": true, "net_moment_μB_per_formula_unit": 0.0, "formation_energy_with_spin_orbit_eV_per_atom": -1.213, "band_gap_with_spin_orbit_eV": 3.46, "dimensions_of_bonding": 3, "is_polar": false, "nearest_neighbours_Å": {"Te–O": 1.88, "Ni–O": 2.01}, "neighbours": {"Ni": "6 O at 2.01 to 2.19 Å [NiO₆ octahedron, angles 73 to 102°]", "Te1": "4 O (2 at 1.88 and 2 at 2.10 Å)", "Te2": "4 O (3 at 1.89 to 1.97 and 1 at 2.32 Å)", "O1": "1 Te at 1.88 Å and 1 Ni at 2.03 Å (Te–O–Ni 130°)", "O2": "2 Te at 1.97 and 2.10 Å and 1 Ni at 2.09 Å", "O3": "1 Te at 1.89 Å and 2 Ni at 2.01 and 2.05 Å", "O4": "2 Te at 1.94 and 2.32 Å and 2 Ni at 2.17 and 2.19 Å"}, "shortest_distances_of_other_pairs_Å": {"Ni–Ni": 3.36}, "lowest_mixture_of_other_formulas": [{"formula": "NiTe2O5", "space_group": "Pnma", "share_of_atoms": 0.923, "formation_energy_eV_per_atom": -1.204, "structure_is_from": "the Materials Project"}, {"formula": "NiO", "space_group": "Fm-3m", "share_of_atoms": 0.077, "formation_energy_eV_per_atom": -1.234, "structure_is_from": "the Materials Project"}], "energy_above_that_mixture_meV_per_atom": -19}, "structure": {"cell": {"a": 12.466, "b": 5.219, "c": 11.499, "beta": 98.56}, "sites": [["Ni", "8f", 0.2351, 0.1796, 0.3559], ["Te", "4e", 0, 0.8221, 0.25], ["Te", "8f", 0.1353, 0.1835, 0.0572], ["O", "8f", 0.0815, 0.0515, 0.3539], ["O", "8f", 0.113, 0.1468, 0.6322], ["O", "8f", 0.2014, 0.3447, 0.1966], ["O", "8f", 0.2343, 0.4911, 0.974]], "relaxed_in": "r²SCAN+U (U = 2.4 eV on Ni)", "before_relaxation": {"source": "a calculated one from the Materials Project", "space_group": "C2/c", "cell": {"a": 12.389, "b": 5.184, "c": 11.434, "beta": 98.53}, "sites": [["Ni", "8f", 0.2355, 0.1795, 0.356], ["Te", "4e", 0, 0.816, 0.25], ["Te", "8f", 0.1342, 0.1855, 0.0564], ["O", "8f", 0.0823, 0.0479, 0.3544], ["O", "8f", 0.1127, 0.1489, 0.6313], ["O", "8f", 0.201, 0.3453, 0.1974], ["O", "8f", 0.234, 0.4909, 0.9739]]}}, "measured": ["The measured standard entropy is 22.56 J/(K·mol of atoms), at 298 K, by relaxation calorimetry (Majzlan et al., Geochemistry, 2022)."], "notes_on_the_results": {"notes": ["Through its 6 O, Ni shares edges with 1 Ni and 2 Te, and corners with 2 Ni (Ni–O–Ni 127°) and 5 Te. Through its 4 O, Te1 shares corners with 4 Ni and 2 Te (Te–O–Te 120°). Through its 4 O, Te2 shares edges with 2 Ni and 1 Te, and corners with 3 Ni and 1 Te (Te–O–Te 120°).", "The relaxed crystal is itself among the listed phases, one from the Materials Project, and the Materials Project or the COD lists a sample in its space group.", "Occupations of the d shells' natural orbitals, out of 1 for each spin, with U = 2.4 eV on Ni: Ni, majority 1.00 × 3, 0.99 × 2 and minority 1.00 × 2, 0.99, 0.14, 0.12."]}, "run_times": {"relaxation_and_ground_state": ["The learned potential PET-OMat, first guess at the structure, which DFT may not use (26 atoms): 8 s on 4 vCPUs (AMD EPYC).", "Our DFT code, r²SCAN+U single point, 6 runs (26 atoms): from 14 s (24 k-points, light settings) to 3.9 min (98 k-points, spin-polarised) on 4 vCPUs (AMD EPYC), summing to 6.4 min.", "Our DFT code, r²SCAN+U single point, 10 runs (spin-polarised): from 9 s (26 atoms, 24 k-points, light settings) to 35 s (52 atoms, 60 k-points) on 16 vCPUs (AMD EPYC), summing to 2.9 min.", "Our DFT code, r²SCAN+U single point (26 atoms, 120 k-points, spin-polarised): 4 s on one H100 GPU.", "Our DFT code, r²SCAN+U relaxation (26 atoms, 24 k-points, spin-polarised, 7 steps): 49 s on 4 vCPUs (AMD EPYC 9R45).", "Our DFT code, r²SCAN+U single point with band energies, 2 runs (52 atoms, 60 k-points, spin-polarised): 5 s (bands at 38 k-points) and 6 s (bands at 62 k-points) on one H100 GPU.", "Our DFT code, r²SCAN+U single point with band energies, 2 runs (52 atoms, spin-polarised): 37 s (12 k-points, bands at 13 k-points) and 2.5 min (60 k-points, bands at 22 k-points) on 16 vCPUs.", "Our DFT code, r²SCAN+U+SOC single point with band energies (52 atoms, 12 k-points, bands at 13 k-points): 11 min on 32 vCPUs (AMD EPYC).", "Together these used 8.1 vCPU-hours and 16 s of an H100."]}}